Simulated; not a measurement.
{"title": "Selective deposition: a molecule's loss from a full layer of nPrCOOH [butanoic acid] on bare TiN(100), by heat", "notation": "A star marks what is bound to the surface. Where an atom or a bond is called the face's, it may be the layer's.", "scope": "Only a few sorts of loss were searched, and “the by-product” is whatever leaves the layer. The molecule's going back as it came isn't among them. What a scission leaves on the metal wasn't followed further. No other isomer of what leaves was searched.", "series": [{"series": "Selective deposition: a molecule's loss from a layer of nPrCOOH [butanoic acid] on each surface, by heat", "what_changes": "the surface"}, {"series": "Selective deposition: a molecule's loss from a layer of each inhibitor on bare TiN(100), by heat", "what_changes": "the inhibitor"}], "method": {"slab": "The slab was cut from the bulk crystal, with 4 atomic layers. The lowest 2 are held at the bulk's places. Its pattern was then repeated in a wider cell. It carries a layer of C₄H₇O₂ from nPrCOOH, held by O–Ti bonds (nPrCOOH → C₄H₇O₂* + ½ H₂), with 10 in the cell, or 5.6 per nm². Learned potentials proposed that packing, and it's full by our own criterion. For each sort of loss up to three molecules were tried, from the half that the potential finds better held (or the nearest pairs, for a disulfide), and the easiest is given. A weaker one may go sooner, and the last ones later. For this record DFT relaxed all but the 80 held atoms of the slab's 290 (Ti₈₀C₄₀H₇₀N₈₀O₂₀), in a periodic cell of 13.36 by 13.36 Å at 90° (1.78 nm²) that is 30 Å high.", "dft": "Plane-wave PAW DFT, with a cutoff of 540 eV (around which the plane waves fade out), a 2×2 mesh of k-points shifted from Γ by 0.5 and 0.5 of a step, Gaussian smearing of 0.2 eV and a dipole correction. Each gas is one molecule in a box, at the same cutoff. Structures were converged on r²SCAN+rVV10's own forces, to 0.03 eV/Å unless a doubt says otherwise, by our optimiser, in which a learned potential only chooses the next point. Each energy is then a single point with a search for lower electronic states, magnetic ones included. The values in optB88-vdW, rev-vdW-DF2 and RPBE are such single points on r²SCAN+rVV10's structures, and not those methods' own minima or saddles. RPBE has no dispersion term, so can put a state that dispersion binds, as it does a large adsorbed molecule, far too high.", "search_for_reactions": "The sorts of reaction were chosen by rule, from the molecule's groups and the face's sites. Each was searched with the potential PET-MAD (PET-MAD-S 1.6, learned from r²SCAN without spin), with D3(BJ) added, from many conformers at a few sites of each kind, by climbing from half-made bonds and by driving them. DFT followed the likeliest paths of the likeliest sorts, going by their tops and by how firmly their products are held. A product is its own path's, and a lower one may lie at another site. A saddle has a negative curvature in DFT, and was followed down on both sides. No barrier was searched for between the layer and a path's own start. A lower path, or another reaction altogether, may exist.", "warnings": "The optimiser's points go through the program's interface for dynamics, which can warn of a trajectory's energy whenever the search jumps to an unrelated structure. A real change of electronic state at a given structure shows against its single point, and is then listed as a doubt.", "states": "All of these are r²SCAN+rVV10's, unless a key names another method. An atom's number is its place in the cell, and a bonded neighbour is any atom within about 1.3 times the sum of the covalent radii, which at a saddle can be a mere contact. Energies count from the surface before the step, with any arriving gas far away. An imaginary wavenumber is from DFT's curvature along a direction that the optimiser's model gave, so its size is a lower limit. Where a molecule has no bound empty level, its LUMO is a state of its box. The dipole is the whole cell's, and is positive where its positive end is on top. Positions are those of the molecule and the atoms that hold it, with the vacuum along +z."}, "known_errors": ["This method's transition states missed our check against measurements: r²SCAN+rVV10 put 18 of 19, mostly of small molecules on silicon and metals, lower against the gas than experiments do, and was off by 0.38 eV on average (76% of their mean size, or 3.7 decades in a rate at 250 °C), and rev-vdW-DF2 by 0.30 eV (59%). A second check judged r²SCAN+rVV10's mean errors by pass marks that we fixed beforehand. Its measurements are mostly of small molecules, and its desorptions mostly of weakly bound ones, near 200 K. The 55 free-energy barriers to desorption from metals were 22% off, mostly too high, which passes, but is no better than guessing one value for all (rev-vdW-DF2 was 30% off, mostly too low, and misses). Without Au and Ag r²SCAN+rVV10's error is 32%, which would miss. The 31 on bare oxides and graphite were 18% off, which passes (rev-vdW-DF2 was 29% off, and misses). The 20 prefactors of desorption were 1.5 decades off, mostly too high, which only just passes, but is no better than guessing one value for all. The 16 free-energy barriers to a first reaction on metals were 26% off, mostly too low, which misses (rev-vdW-DF2 was 26% off, mostly too low, and misses). The 14 free-energy barriers to a layer's decomposition on metals were 51% off, mostly too high, which misses, and is no better than guessing one value for all (rev-vdW-DF2 was 50% off, and misses). The worst was four times too high, in a perfect layer that left its fragments no free site, and 3 more layers gave no value. The 10 chances that a precursor reacts at a collision were 4.2 decades off, too high in 8, which misses, and is no better than guessing one value for all (rev-vdW-DF2 was 4.0 decades off, too high in 8, and misses). About half of those references are our estimates from the dose that saturates a face, whereas the calculation is for its best site. The 12 chances that H₂ or CH₄ reacts at a collision with a metal were 1.6 decades off, too high in 12, which passes (rev-vdW-DF2 was 1.0 decades off, too high in 10, and passes). The 43 full layers' densities were 27% off, which misses. On metals the outcome was right for 42 of 43 molecules that react on heating, and 18 of 27 that leave whole, which misses. Another 5 of its slowest cases hadn't ended. No rate was checked for a precursor of Mo, Ru or Hf, on a native oxide, or for any precursor on a layer.", "Outside the rates, energies are electronic ones, extrapolated to no smearing, with no zero-point, thermal or entropy terms and no spin–orbit coupling. They hold for this slab and coverage, and the slab's size wasn't varied for this case.", "The layer is one small, perfect patch, and its neighbours' rearranging adds noise to every energy. A molecule beside a gap, a step or an earlier loss may go much sooner. One that has made further bonds to the face or to its neighbours, which this layer leaves out, may go much later.", "These are calculated steps on ideal slabs, and no forecast of whether or where a film grows, even where the methods agree. A rule that we built on such steps called 22 of 50 published cases of selective deposition rightly (44%), where always saying “no selectivity” gets 25."], "doubts": ["An acid's layer on a metal may also decompose by C–H scission, which wasn't searched, and so may go far sooner than this.", "Some of these results are doubtful; see the notes after them."], "reactions": [{"sort": "C–C scission", "equation": "C₄H₇O₂* → C₃H₇* + CO₂", "reacting_bonds": {"where_the_path's_search_began": "with the C brought to a Ti atom bonded to five N and one O, for the third molecule that was tried", "bonds_to_break": ["C216–C215"], "pairs_that_the_search_drew_together": ["C215–Ti132"], "bonds_free_to_break_or_stay": ["O217–Ti132", "O218–Ti121"]}, "outcome": "One saddle was found on the path.", "doubts": ["Some of these results are doubtful; see the notes after them."], "values": [{"quantity": "energy of the highest saddle, from the surface before it", "eV": {"r²SCAN+rVV10": 3.18, "optB88-vdW": 3.05, "rev-vdW-DF2": 3.09, "RPBE": 3.52}, "agreement": "The slab's 3 methods with dispersion agree on the sign, and span 0.13 eV, or 4% of r²SCAN+rVV10's value. RPBE, without dispersion, has the same sign as r²SCAN+rVV10."}, {"quantity": "reaction energy with all the products on the surface, from the surface before it", "eV": {"r²SCAN+rVV10": 2.45, "optB88-vdW": 2.38, "rev-vdW-DF2": 2.47, "RPBE": 2.82}, "agreement": "The slab's 3 methods with dispersion agree on the sign, and span 0.09 eV, or 4% of r²SCAN+rVV10's value. RPBE, without dispersion, has the same sign as r²SCAN+rVV10."}, {"quantity": "reaction energy with the by-product in the gas, from the surface before it", "eV": {"r²SCAN+rVV10": 2.9, "optB88-vdW": 2.76, "rev-vdW-DF2": 2.7, "RPBE": 1.92}, "agreement": "The slab's 3 methods with dispersion agree on the sign, and span 0.20 eV, or 7% of r²SCAN+rVV10's value. RPBE, without dispersion, has the same sign as r²SCAN+rVV10."}, {"quantity": "desorption energy of the by-product, which includes the surface's relaxation afterwards, with no barrier searched for", "eV": {"r²SCAN+rVV10": 0.45, "optB88-vdW": 0.38, "rev-vdW-DF2": 0.23, "RPBE": -0.9}, "agreement": "The slab's 3 methods with dispersion agree on the sign, and span 0.22 eV, or 49% of r²SCAN+rVV10's value. RPBE, without dispersion, has the opposite sign to r²SCAN+rVV10."}], "states": [{"state": "the path's start", "is": "a minimum", "energy_eV": 1.0, "lengths_Å": {"C216–C215": 1.53, "C215–Ti132": 2.98, "O217–Ti132": 4.99, "O218–Ti121": 1.91}}, {"state": "the saddle", "is": "a saddle", "energy_eV": 3.18, "lengths_Å": {"C216–C215": 2.34, "C215–Ti132": 2.3, "O217–Ti132": 4.5, "O218–Ti121": 2.1}, "imaginary_wavenumber_per_cm": 427, "bonded_neighbours_Å": {"Ti121": "N101 2.05, N157 2.10, N151 2.12, N150 2.12, N156 2.13, O218 2.10", "Ti132": "H224 2.05, N156 2.10, N150 2.11, N149 2.15, N155 2.15, N112 2.24, C215 2.30", "C215": "H225 1.09, H224 1.11, C214 1.53, Ti132 2.30", "C216": "O217 1.17, O218 1.19", "O217": "C216 1.17", "O218": "C216 1.19, Ti121 2.10"}, "bader_charges_e": {"Ti121": 1.93, "Ti132": 1.95, "C215": -0.4, "C216": 2.21, "O217": -1.19, "O218": -1.25}, "work_function_eV": 3.26, "dipole_e_Å": -0.77, "other_bonds_since_the_reactants": "Ti132–H224 formed"}, {"state": "the path's end", "is": "a minimum", "energy_eV": 2.45, "lengths_Å": {"C216–C215": 3.75, "C215–Ti132": 2.15, "O217–Ti132": 5.82, "O218–Ti121": 2.3}, "bonded_neighbours_Å": {"Ti121": "N101 2.03, N157 2.10, N151 2.11, N150 2.11, N156 2.13, O218 2.30", "Ti132": "N156 2.11, N155 2.12, N149 2.12, N150 2.14, N112 2.33, C215 2.15", "C215": "H224 1.09, H225 1.10, C214 1.52, Ti132 2.15", "C216": "O217 1.16, O218 1.16", "O217": "C216 1.16", "O218": "C216 1.16, Ti121 2.30"}, "bader_charges_e": {"Ti121": 1.9, "Ti132": 1.97, "C215": -0.37, "C216": 2.38, "O217": -1.18, "O218": -1.23}, "work_function_eV": 3.15, "dipole_e_Å": -0.67}, {"state": "the surface after the step", "is": "a minimum", "lengths_Å": {"C215–Ti132": 2.15}, "bonded_neighbours_Å": {"Ti121": "N101 1.98, N157 2.09, N151 2.11, N150 2.11, N156 2.12", "Ti132": "N156 2.10, N155 2.12, N150 2.13, N149 2.13, N112 2.34, C215 2.15", "C215": "H224 1.10, H225 1.10, C214 1.52, Ti132 2.15"}, "bader_charges_e": {"Ti121": 1.87, "Ti132": 1.97, "C215": -0.38}, "work_function_eV": 3.2, "dipole_e_Å": -0.71}, {"state": "the leaving gas", "is": "a molecule of CO₂", "bonded_neighbours_Å": {"C216": "O217 1.16, O218 1.16", "O217": "C216 1.16", "O218": "C216 1.16"}, "bader_charges_e": {"C216": 2.34, "O217": -1.17, "O218": -1.17}, "homo_lumo_gap_eV": {"r²SCAN+rVV10": 9.0}}], "positions_Å": {"the saddle": "N101 0.00 0.01 10.23; N112 -2.67 -1.33 10.27; Ti121 0.01 0.02 12.28; Ti132 -2.64 -1.31 12.51; N149 -4.67 -0.65 12.29; N150 -2.01 0.70 12.35; N151 0.68 2.03 12.34; N155 -3.34 -3.34 12.38; N156 -0.67 -2.00 12.34; N157 1.99 -0.64 12.28; C214 -2.55 -2.25 15.81; C215 -2.76 -1.12 14.79; C216 -0.77 0.02 15.29; O217 -1.04 0.26 16.41; O218 0.01 0.02 14.39; H224 -3.70 -1.35 14.26; H225 -3.06 -0.18 15.25", "the surface after the step": "N101 0.00 0.00 10.24; N112 -2.67 -1.34 10.24; Ti121 0.00 0.02 12.22; Ti132 -2.66 -1.33 12.58; N149 -4.66 -0.66 12.29; N150 -2.00 0.68 12.34; N151 0.68 2.01 12.37; N155 -3.34 -3.33 12.38; N156 -0.68 -1.99 12.35; N157 1.98 -0.63 12.28; C214 -2.54 -2.19 15.71; C215 -2.67 -1.05 14.71; H224 -3.63 -0.54 14.85; H225 -1.91 -0.28 14.91"}, "notes_on_the_results": {"doubts": ["The path's start lies 1.00 eV above the surface before the step. No path up to it was converged, so a higher saddle may lie there."]}}, {"sort": "C–O scission", "equation": "C₄H₇O₂* → C₄H₇O* + O*", "reacting_bonds": {"where_the_path's_search_began": "with the C brought to a Ti atom bonded to five N and one O, for the second molecule that was tried", "bonds_to_break": ["C190–O192"], "pairs_that_the_search_drew_together": ["C190–Ti131"]}, "outcome": "One saddle was found on the path.", "values": [{"quantity": "energy of the highest saddle, from the surface before it", "eV": {"r²SCAN+rVV10": 2.35, "optB88-vdW": 2.28, "rev-vdW-DF2": 2.39, "RPBE": 2.54}, "agreement": "The slab's 3 methods with dispersion agree on the sign, and span 0.11 eV, or 5% of r²SCAN+rVV10's value. RPBE, without dispersion, has the same sign as r²SCAN+rVV10."}, {"quantity": "reaction energy with all the products on the surface, from the surface before it", "eV": {"r²SCAN+rVV10": 2.12, "optB88-vdW": 2.06, "rev-vdW-DF2": 2.2, "RPBE": 2.34}, "agreement": "The slab's 3 methods with dispersion agree on the sign, and span 0.14 eV, or 7% of r²SCAN+rVV10's value. RPBE, without dispersion, has the same sign as r²SCAN+rVV10."}], "states": [{"state": "the saddle", "is": "a saddle", "energy_eV": 2.35, "lengths_Å": {"C190–O192": 1.87, "C190–Ti131": 2.06}, "imaginary_wavenumber_per_cm": 304, "bonded_neighbours_Å": {"Ti131": "O191 1.99, C190 2.06, N154 2.12, N149 2.15, N148 2.20, N155 2.21, N111 2.43", "C190": "O191 1.27, C189 1.49, Ti131 2.06", "O192": "Ti126 1.71"}, "bader_charges_e": {"Ti131": 1.93, "C190": 0.67, "O192": -0.93}, "work_function_eV": 3.18, "dipole_e_Å": -0.7}, {"state": "the path's end", "is": "a minimum", "energy_eV": 2.12, "lengths_Å": {"C190–O192": 2.63, "C190–Ti131": 2.05}, "bonded_neighbours_Å": {"Ti131": "C190 2.05, O191 2.06, N154 2.11, N149 2.13, N155 2.18, N148 2.22, N111 2.36", "C190": "O191 1.24, C189 1.48, Ti131 2.05", "O192": "Ti126 1.65"}, "bader_charges_e": {"Ti131": 1.93, "C190": 0.63, "O192": -0.95}, "work_function_eV": 3.14, "dipole_e_Å": -0.66, "other_bonds_since_the_reactants": "N106–Ti126 parted"}]}], "rates": {"about": "Rates are by transition-state theory, from each named method's energies on r²SCAN+rVV10's structures, with a value for each temperature. The spread is the range of the methods' logarithms. rev-vdW-DF2 and optB88-vdW are close kin, so their agreement shows little. Gases are ideal, with their translation, rigid rotation, symmetry number and spin. Calculated vibrations are r²SCAN+rVV10's harmonic ones, of the whole molecule and of the surface's light atoms that it engages. A small imaginary one counts as real, and any under 50 cm⁻¹ is raised to that. Estimated vibrations come from a rule of ours, which turns a gas's rigid motions into soft vibrations and is fitted to calculated ones, so their prefactors are only typical ones. On 919 calculated states, most of them outside that fit, it misses the free energy's thermal part by 12% on average (about 13-fold in a rate at 280 °C), and by far more with bulky ligands, so it's shifted to match a like calculated state where there is one. Every site is taken to cover 0.2 nm², to match the calculated one, to ignore its neighbours and to trap each molecule that strikes it while it's empty. Desorption follows from that by detailed balance. “At once” marks a constant over kT/h, about 10¹³ s⁻¹, where this theory fails and no spread is given. A reaction's rate is how fast an unreacted site is converted for good, if that were its only reaction. A product can fall back until its by-product leaves, or until a further step uses it up, which is assumed to take a second. Only the time that a site spends unreacted is counted, so a rate can exceed that step's. A layer's group that leaves as a molecule counts as lost only once it's in the gas. Tunnelling, other conformers and a weakly bound molecule's free gliding are left out, so the spread isn't the whole error. These are single steps on an ideal face, and not rates of growth.", "celsius": [150, 250, 350, 450], "reactions": [{"equation": "C₄H₇O₂* → C₃H₇* + CO₂", "vibrations": "estimated", "over_its_transition_state": {"log10_prefactor_per_second_at_250_C": 13.3, "arrhenius_activation_energy_eV_at_250_C": {"r²SCAN+rVV10": 3.14, "rev-vdW-DF2": 3.04, "optB88-vdW": 3.0}, "log10_rate_constant_per_second": {"r²SCAN+rVV10": [-24.0, -16.9, -12.0, -8.5], "rev-vdW-DF2": [-22.9, -16.0, -11.3, -7.9], "optB88-vdW": [-22.5, -15.6, -11.0, -7.6], "spread": [1.5, 1.3, 1.0, 0.9]}}, "log10_reverse_rate_constant_per_second": {"r²SCAN+rVV10": [4.3, 6.0, 7.2, 8.1], "rev-vdW-DF2": [5.5, 7.1, 8.1, 8.8], "optB88-vdW": [4.9, 6.6, 7.7, 8.5], "spread": [1.2, 1.1, 0.9, 0.7]}, "desorption_of_its_by_product": {"log10_prefactor_per_second_at_250_C": 16.1, "arrhenius_activation_energy_eV_at_250_C": {"r²SCAN+rVV10": 0.44, "optB88-vdW": 0.37}, "log10_rate_constant_per_second": {"r²SCAN+rVV10": [10.8, 11.9, 12.5, 13.0], "rev-vdW-DF2": ["at once", "at once", "at once", "at once"], "optB88-vdW": [11.6, 12.5, 13.1, "at once"]}}, "log10_rate_per_site_per_second_if_it_were_the_only_reaction": {"r²SCAN+rVV10": [-24.0, -16.9, -12.0, -8.5], "rev-vdW-DF2": [-22.9, -16.0, -11.3, -7.9], "optB88-vdW": [-22.5, -15.6, -11.0, -7.6], "spread": [1.5, 1.3, 1.0, 0.9]}}, {"equation": "C₄H₇O₂* → C₄H₇O* + O*", "note": "By r²SCAN+rVV10 at 150 °C its product mostly falls back, so its rate rests on the assumed further step, and would be higher if that is quicker, as when its parts move apart on the metal or one of them desorbs.", "vibrations": "calculated and estimated", "over_its_transition_state": {"log10_prefactor_per_second_at_250_C": 13.3, "log10_rate_constant_per_second": {"r²SCAN+rVV10": [-14.1, -8.8, -5.3, -2.7], "rev-vdW-DF2": [-14.6, -9.3, -5.6, -3.0], "optB88-vdW": [-13.3, -8.2, -4.8, -2.3], "spread": [1.3, 1.1, 0.8, 0.7]}}, "log10_rate_per_site_per_second_if_it_were_the_only_reaction": {"r²SCAN+rVV10": [-24.4, -19.7, -16.6, -14.3], "rev-vdW-DF2": [-25.3, -20.5, -17.2, -14.9], "optB88-vdW": [-23.6, -19.1, -16.1, -13.9], "spread": [1.7, 1.4, 1.1, 1.0]}}]}, "notes_on_the_results": {"doubts": ["The layer is crowded, in that its weakest molecule gains 0.4 eV less than a lone one in r²SCAN+rVV10. Any one molecule's loss can relieve that, so a fast loss may only thin the layer.", "In C₄H₇O₂* → C₄H₇O* + O* nothing was followed to the gas. Its products lie where the path ended, which may be far above their lowest places. So the molecule may decompose nearly as fast as it crosses that top."]}, "run_times": ["r²SCAN+rVV10 relaxation, with the learned potential PET-MAD choosing the steps, 2 runs (287 to 290 atoms): 539 to 1,857 s each on 32 vCPUs (Intel Xeon).", "r²SCAN+rVV10 single point, with a search for lower electronic states, 8 runs (287 to 290 atoms): 1,055 to 5,412 s each on 32 vCPUs (AMD EPYC, Intel Xeon).", "search for the step's paths with the learned potential PET-MAD and D3(BJ), 2 runs (290 atoms): 5,764 to 9,353 s each on 32 vCPUs (AMD EPYC).", "r²SCAN+rVV10 search for saddles and their ends in the DFT code, with the learned potential PET-MAD choosing the steps, 2 runs (290 atoms): 3,941 to 6,752 s each on 32 vCPUs (AMD EPYC, Intel Xeon).", "rev-vdW-DF2 single point, with a search for lower electronic states (290 atoms): 343 s on 32 vCPUs (AMD EPYC).", "optB88-vdW single point, with a search for lower electronic states (290 atoms): 447 s on 32 vCPUs (Intel Xeon).", "RPBE single point, with a search for lower electronic states (290 atoms): 572 s on 32 vCPUs (AMD EPYC).", "rev-vdW-DF2 single points on 2 structures in the DFT code, with a search for lower electronic states (290 atoms): 969 s on 32 vCPUs (Intel Xeon).", "optB88-vdW single points on 2 structures in the DFT code, with a search for lower electronic states (290 atoms): 2,059 s on 32 vCPUs (Intel Xeon).", "RPBE single points on 2 structures in the DFT code, with a search for lower electronic states (290 atoms): 1,253 s on 32 vCPUs (Intel Xeon).", "r²SCAN+rVV10 relaxation of a molecule in the DFT code, with the learned potential PET-MAD choosing the steps (3 atoms): 21 s on 8 vCPUs (AMD EPYC).", "r²SCAN+rVV10 single point of a molecule in the DFT code, with a search for lower electronic states (3 atoms): 20 s on 8 vCPUs (AMD EPYC).", "rev-vdW-DF2 single point of a molecule in the DFT code, with a search for lower electronic states (3 atoms): 40 s on 8 vCPUs (Intel Xeon).", "optB88-vdW single point of a molecule in the DFT code, with a search for lower electronic states (3 atoms): 44 s on 8 vCPUs (Intel Xeon).", "RPBE single point of a molecule in the DFT code, with a search for lower electronic states (3 atoms): 28 s on 8 vCPUs (Intel Xeon).", "rev-vdW-DF2 single points on 3 structures in the DFT code, with a search for lower electronic states (290 atoms): 1,429 s on 32 vCPUs (Intel Xeon).", "optB88-vdW single points on 3 structures in the DFT code, with a search for lower electronic states (290 atoms): 4,660 s on 32 vCPUs (Intel Xeon).", "RPBE single points on 3 structures in the DFT code, with a search for lower electronic states (290 atoms): 2,104 s on 32 vCPUs (Intel Xeon).", "r²SCAN+rVV10 force constants by finite differences in the DFT code, 2 runs (290 atoms): 899 to 2,694 s each on 32 vCPUs (Intel Xeon)."]}